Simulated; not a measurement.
{"formula": "La4IrAsTe2", "space_group": "P2/m", "property": "magnetic moments under pressure", "method": {"name": "r²SCAN+rVV10, from cells of slightly less and more volume with the shape and atoms relaxed, at 0 K", "program": "dft", "known_error": "In our tests of r²SCAN on three strongly magnetic metals, the net moment's fall with pressure was within 12% of the measured one in two of them, but three times too small in YFe₂, and in 29 crystals whose d ln m/d ln V was 1 or more, another meta-GGA found no magnetic order in half, and typically differed by a factor of two in the rest."}, "notes": ["The values leave out spin–orbit coupling."], "caution": "Some of these results are doubtful; see the notes after them.", "structure": {"cell": {"a": 7.602, "b": 4.371, "c": 7.868, "beta": 107.37}, "sites": [["La", "2m", 0.239, 0, 0.7905], ["La", "2n", 0.2372, 0.5, 0.22], ["Ir", "1a", 0, 0, 0], ["As", "1e", 0.5, 0.5, 0], ["Te", "1f", 0, 0.5, 0.5], ["Te", "1g", 0.5, 0, 0.5]], "relaxed_in": "r²SCAN+rVV10", "starting_structure": "a calculated one from the Alexandria database"}, "values": {"log_moment_slope_with_log_volume": 6.09, "hydrostatic_bulk_modulus_GPa": 60.9}, "ground_state": {"method": "r²SCAN+rVV10", "program": "dft", "energy_above_hull_meV_per_atom": 34, "magnetic_order": "ferromagnetic", "kind_of_order_is_decided_in_this_method": false}, "notes_on_the_results": {"notes": ["With 2% less and more volume (steps of 0.02 in ln V), and the shape and atoms relaxed, in the same magnetic order, the pressure changes by +1.27 and −1.17 GPa, which is a bulk modulus of 60.9 GPa. Each 1% of volume changes a by 0.30%, b by 0.37% and c by 0.31%, and the angles too.", "The integral of the spin density's size, which is 0.08 μB per atom, changes by −14.07% when squeezed and by +10.29% when stretched, so d ln m/d ln V is 6.09. The net moment changes by −0.069 and +0.049 μB per formula unit.", "Its elastic constants didn't settle whether the structure is mechanically stable, and these results are for it with its symmetry kept.", "The remaining notes are on the crystal's structure and ground state.", "The magnetic order is undecided, since the lowest states are too close to rank with confidence. DFT often gives a metal weak moments that the real one lacks, so this one's may not be real."]}, "run_times": {"this_property": ["r²SCAN+rVV10 relaxation in a fixed cell, 9 runs (8 atoms, 384 k-points, spin-polarised): from 44 s (2 steps) to 84 s (3 steps) on 16 vCPUs, summing to 9.6 min."]}}